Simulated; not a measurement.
{"formula": "C15H15ClN4O4", "space_group": "P-1", "property": "relaxed structure and formation energy", "method": {"name": "r²SCAN+rVV10", "program": "dft", "known_error": "On molecular and organic crystals with hydrogen in our tests, none with a Hubbard U, it put 14 formation energies 0.1 eV per atom below their measured enthalpies, and made volumes 5% too small, on average. Its competing phases and elements may have used any of our builds. Put on one zero, their energies agreed within 0.13 meV per atom in nine of ten, but about one magnetic run in fifty ended in another state."}, "notes": ["The hull is built from a list of measured and predicted phases of these elements, in the same method. Most of those were relaxed by a learned potential and then loosely by DFT, which in a few left the potential's cell as it was.", "The formation energy leaves out zero-point energy, which matters with so much hydrogen.", "The cohesive energy is relative to free atoms, and not to free molecules.", "An organic compound can lie far above the hull and still keep, since its bonds change only over high barriers.", "The groups are judged by their atoms' distances, and leave out bonds to metals.", "A label such as C1 counts that element's sites, in the structure's order.", "The formation energy is relative to graphite, H₂ molecules, O₂ molecules, N₂ molecules and Cl₂ molecules.", "Our list of phases has no other structure of this formula, so none was compared."], "caution": "Some of these results are doubtful; see the notes after them.", "structure": {"cell": {"a": 5.909, "b": 10.649, "c": 12.575, "alpha": 71.98, "beta": 81.23, "gamma": 81.37}, "sites": [["C", "2i", 0.0037, 0.3812, 0.1775], ["C", "2i", 0.0162, 0.2638, 0.0077], ["C", "2i", 0.0824, 0.0776, 0.7605], ["C", "2i", 0.0853, 0.0142, 0.6804], ["C", "2i", 0.1077, 0.047, 0.3232], ["C", "2i", 0.1123, 0.9185, 0.16], ["C", "2i", 0.1702, 0.7459, 0.9072], ["C", "2i", 0.1785, 0.6881, 0.8225], ["C", "2i", 0.1908, 0.3949, 0.0948], ["C", "2i", 0.1944, 0.3369, 0.0101], ["C", "2i", 0.1981, 0.3375, 0.5326], ["C", "2i", 0.3048, 0.979, 0.1645], ["C", "2i", 0.3049, 0.041, 0.246], ["C", "2i", 0.4418, 0.788, 0.5143], ["C", "2i", 0.4567, 0.6742, 0.3735], ["H", "2i", 0.1148, 0.2709, 0.5046], ["H", "2i", 0.1088, 0.3472, 0.6126], ["H", "2i", 0.2309, 0.123, 0.7655], ["H", "2i", 0.236, 0.0054, 0.621], ["H", "2i", 0.2429, 0.1434, 0.4013], ["H", "2i", 0.188, 0.4352, 0.4702], ["H", "2i", 0.2619, 0.8174, 0.4973], ["H", "2i", 0.2779, 0.7177, 0.3718], ["H", "2i", 0.3066, 0.8016, 0.9102], ["H", "2i", 0.3202, 0.6972, 0.756], ["H", "2i", 0.328, 0.4508, 0.0963], ["H", "2i", 0.4541, 0.9749, 0.103], ["H", "2i", 0.453, 0.0872, 0.2507], ["H", "2i", 0.4645, 0.5661, 0.3977], ["H", "2i", 0.4516, 0.293, 0.7108], ["O", "2i", 0.0922, 0.1115, 0.3997], ["O", "2i", 0.1523, 0.5113, 0.2606], ["O", "2i", 0.1638, 0.5737, 0.6586], ["O", "2i", 0.4838, 0.1774, 0.4129], ["N", "2i", 0.0029, 0.5564, 0.7343], ["N", "2i", 0.0363, 0.2067, 0.9203], ["N", "2i", 0.1281, 0.86, 0.0747], ["N", "2i", 0.4365, 0.2849, 0.5478], ["Cl", "2i", 0.4228, 0.3574, 0.9052]], "relaxed_in": "r²SCAN+rVV10", "before_relaxation": {"source": "a measured one from the Crystallography Open Database", "space_group": "P-1", "cell": {"a": 6.041, "b": 10.875, "c": 12.819, "alpha": 73.78, "beta": 81.29, "gamma": 82.77}, "sites": [["C", "2i", 0.0014, 0.3842, 0.1722], ["C", "2i", 0.0128, 0.2628, 0.0091], ["C", "2i", 0.0733, 0.072, 0.7665], ["C", "2i", 0.0741, 0.0087, 0.6876], ["C", "2i", 0.1146, 0.0506, 0.3169], ["C", "2i", 0.1157, 0.9233, 0.1564], ["C", "2i", 0.1671, 0.7458, 0.9083], ["C", "2i", 0.175, 0.6855, 0.8262], ["C", "2i", 0.1841, 0.3964, 0.0913], ["C", "2i", 0.1864, 0.3353, 0.0101], ["C", "2i", 0.2269, 0.3327, 0.5294], ["C", "2i", 0.303, 0.9832, 0.161], ["C", "2i", 0.3037, 0.0463, 0.2405], ["C", "2i", 0.4299, 0.7898, 0.5194], ["C", "2i", 0.4353, 0.6854, 0.3755], ["H", "2i", 0.1459, 0.2692, 0.5162], ["H", "2i", 0.1565, 0.3556, 0.5945], ["H", "2i", 0.1992, 0.112, 0.7687], ["H", "2i", 0.2009, 0.0053, 0.637], ["H", "2i", 0.2235, 0.1385, 0.3948], ["H", "2i", 0.2261, 0.4077, 0.4683], ["H", "2i", 0.2813, 0.8186, 0.5087], ["H", "2i", 0.2848, 0.726, 0.3743], ["H", "2i", 0.2847, 0.7934, 0.9084], ["H", "2i", 0.2961, 0.6916, 0.7713], ["H", "2i", 0.301, 0.4442, 0.0918], ["H", "2i", 0.4292, 0.9807, 0.1099], ["H", "2i", 0.4299, 0.0858, 0.2431], ["H", "2i", 0.4312, 0.5938, 0.394], ["H", "2i", 0.4805, 0.2861, 0.6953], ["O", "2i", 0.1, 0.1151, 0.394], ["O", "2i", 0.1477, 0.5158, 0.2532], ["O", "2i", 0.1584, 0.5673, 0.6673], ["O", "2i", 0.4917, 0.1798, 0.409], ["N", "2i", 0.0034, 0.5507, 0.7413], ["N", "2i", 0.0322, 0.2022, 0.9224], ["N", "2i", 0.1312, 0.862, 0.0719], ["N", "2i", 0.4579, 0.2807, 0.5433], ["Cl", "2i", 0.4125, 0.3525, 0.9077]]}}, "values": {"formation_energy_eV_per_atom": -0.137, "energy_above_hull_meV_per_atom": 364, "cohesive_energy_eV_per_atom": 4.82, "band_gap_eV": 1.51, "gap_is_direct": true, "least_direct_gap_eV": 1.51, "density_g_per_cm3": 1.58, "volume_Å3_per_atom": 9.48, "magnetic_order": "none", "covalent_groups_of_non_metals_per_formula_unit": {"C12H8ClN3O3": 1, "C3H7NO": 1}, "dimensions_of_bonding": 0, "is_polar": false, "nearest_neighbours_Å": {"H–O": 1.0, "C–H": 1.08, "O–N": 1.23, "C–O": 1.24, "N–N": 1.27, "C–N": 1.33, "C–C": 1.37, "C–Cl": 1.73}, "neighbours": {"C1, C2 and C6": "2 C at 1.39 to 1.41 Å and 1 N at 1.38 to 1.45 Å", "C3, C4, C7, C8, C9, C12 and C13": "1 H at 1.08 to 1.09 Å and 2 C at 1.37 to 1.41 Å (C–C–C 118 to 122°)", "C5": "1 O at 1.33 Å and 2 C at 1.41 Å", "C10": "2 C at 1.38 and 1.41 Å (122° apart) and 1 Cl at 1.73 Å", "C11 and C15": "3 H at 1.09 Å and 1 N at 1.45 Å", "C14": "1 H at 1.10 Å, 1 O at 1.24 Å and 1 N at 1.33 Å (O–C–N 125°)", "H1, H2, H3, H4, H6, H7, H8, H9, H10, H11, H12, H13, H14 and H15": "1 C at 1.08 to 1.10 Å", "H5": "1 O at 1.00 Å, facing 1 O at 1.56 Å (O–H···O 174°)", "O1": "1 H at 1.00 Å and 1 C at 1.33 Å", "O2 and O3": "1 N at 1.23 Å", "O4": "1 C at 1.24 Å", "N1": "2 O at 1.23 Å (124° apart) and 1 C at 1.45 Å", "N2 and N3": "1 N at 1.27 Å and 1 C at 1.38 to 1.39 Å (N–N–C 114 to 115°)", "N4": "3 C (1 at 1.33 and 2 at 1.45 Å)", "Cl": "1 C at 1.73 Å"}, "lowest_mixture_of_other_formulas": [{"formula": "C", "share_of_atoms": 0.346}, {"formula": "NH4CH2O2N", "space_group": "Ibam", "share_of_atoms": 0.282, "formation_energy_eV_per_atom": -0.731, "structure_is_from": "the Materials Project"}, {"formula": "(NH4)2CO3·H2O", "space_group": "Pnma", "share_of_atoms": 0.218, "formation_energy_eV_per_atom": -0.855, "structure_is_from": "OQMD"}, {"formula": "NH4Cl", "space_group": "P-43m", "share_of_atoms": 0.154, "formation_energy_eV_per_atom": -0.706, "structure_is_from": "the Materials Project"}], "energy_above_that_mixture_meV_per_atom": 364}, "measured": ["Measured at 193 K: a = 6.041 Å, b = 10.875 Å, c = 12.819 Å, α = 73.78°, β = 81.29° and γ = 82.77° (Acta Crystallographica E, 2005; COD 2206410). The relaxed volume is 7.2% smaller. In the measured cell, the relaxed fractional coordinates put every atom but H within 0.18 Å of its measured place, and every H within 0.36 Å. A measured place of H is often rough, above all where it was found with X-rays, which hardly see H and put it too near the atom that it is bonded to."], "notes_on_the_results": {"notes": ["DFT reaches this structure both by itself and after a learned potential has taken the relaxation's first steps. No distortion of lower symmetry was looked for, except any that an order of spins or orbitals brings, so the crystal may be unstable against one.", "Its volume ends 7% smaller than in the measured structure from which it began. The calculation leaves out thermal and zero-point expansion.", "The strongest bonds, judged by their lengths, form separate C₁₂H₈O₃N₃Cl and C₃H₇ON groups, and the shortest contact between those is H–O at 1.56 Å. Between atoms other than H it is O–O at 2.56 Å.", "No moments survive from a start with parallel spins.", "The band gap is direct, at the zone-boundary point k = (0.5, 0.5, 0). The conduction bands are as low at a point near k = (−0.43, 0.33, 0.22), to within 0.01 eV. Here k is in the reciprocal axes of the conventional cell.", "In our tests on crystals of molecules, so narrow a gap in r²SCAN+rVV10 was typically 25 to 40% narrower than HSE06's, which may itself be too narrow."]}, "run_times": {"relaxation_and_ground_state": ["The learned potential PET-MAD, first guess at the structure, which DFT may not use (78 atoms): 84 s on 4 vCPUs (AMD EPYC).", "r²SCAN+rVV10 single point, 2 runs (78 atoms, spin-polarised): 29 s (12 k-points) and 39 s (16 k-points) on 16 vCPUs (Intel Xeon).", "r²SCAN+rVV10 relaxation, 5 runs (78 atoms): from 16 s (16 k-points, 2 steps) to 2.6 min (16 k-points, 13 steps) on 16 vCPUs, summing to 5.1 min.", "r²SCAN+rVV10 single point with band energies, 3 runs (78 atoms, 16 k-points): from 23 s (bands at 15 k-points) to 65 s (bands at 89 k-points) on 16 vCPUs (Intel Xeon), summing to 2.1 min.", "Together these used 2.3 vCPU-hours."]}}